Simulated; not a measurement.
{"fragment": "Cp", "formula": "C5H5", "abbreviations": {"Cp": "cyclopentadienyl, C5H5"}, "face": "PtSi(011)", "about": "Part of a network of reactions for the thermal atomic layer deposition of PtSi on itself. The slab was cut from the crystal at rev-vdW-DF2's lattice (a = 5.657, b = 3.626, c = 5.967 Å), and is 8.2 Å thick, with its lowest 50% of atoms held and Si outermost. In rev-vdW-DF2 it had the lowest surface energy of 37 endings of 9 low-index faces that aren't polar, each in its smallest cell, at chemical potentials midway between those of the film's equilibria with its two neighbouring solids. In rev-vdW-DF2's tests of this slab with Cl, CO and an adatom, a finer k-mesh than the energies' moved an energy of adsorption by up to 0.02 eV (1.4%), and more held layers by 0.11 eV (9.7%), where the percentages are of those energies' mean size.", "method": "Plane-wave PAW DFT. rev-vdW-DF2 made the structures and vibrations, from starts that learned potentials proposed, and r²SCAN+rVV10, optB88-vdW and RPBE are single points on those structures. optB88-vdW is close kin to rev-vdW-DF2, so their agreement shows little, and RPBE has no dispersion, so it binds large fragments too weakly. A star marks what is adsorbed. Each fragment is alone in its cell on a clean face, where a film that grows is crowded and rough. Energies are electronic, with no zero-point energy unless they say so. The slab is Pt48Si48, with its lowest 48 atoms held, in a cell of 1.58 nm² by 25 Å, with a dipole correction. Its k-mesh is 2×2 shifted for structures and 2×2 shifted for energies, which are extrapolated from a Gaussian smearing of 0.2 eV. Each energy had a search for lower electronic states. rev-vdW-DF2's also tested for a magnet, and the other methods have spin only where it found one. Free molecules and solids were relaxed in rev-vdW-DF2 too, in cells and meshes of their own, and each method has one cutoff for them and the slab. Atoms count as bonded within 1.22 times the sum of their covalent radii plus 0.1 Å, and hollows of different stacking aren't told apart. Wavenumbers are with the slab held still, so by the reduced mass the stretch of a bond to one of its atoms is too low, by up to about half where that atom is much the lighter.", "search": "The learned potential PET-MAD relaxed 64 starts, which were made by docking it at random sites. It then tried 32 changes to the lowest. Another learned potential relaxed 96 more starts. DFT relaxed 5 of the proposed structures.", "known_errors": ["Against 9 binding energies of H, O and small molecules on Ru, Rh and Ir, derived from measurements, the mean absolute error was 0.33 eV (29% of the mean size) in rev-vdW-DF2, 0.49 (43%) in r²SCAN+rVV10, 0.33 (29%) in optB88-vdW and 0.29 (25%) in RPBE. In rev-vdW-DF2, all of them were too strong. RPBE's error is mostly that of NH₃ and two alkanes, which it binds too weakly or not at all. In rev-vdW-DF2, 7 differences between them of over 0.2 eV (0.61 on average) were 25% off, and 100% had the right sign. So rev-vdW-DF2 missed our pass mark (0.2 eV and 25%, with differences under 50% off and 85% right in sign). Trends between faces are barely tested. No measured case had a halogen, a precursor or a large ligand, or was on Mo or a compound.", "A random 75 early fragments were searched again, about three times as hard and from another seed. In rev-vdW-DF2 that found a state over 0.1 eV lower (3% of a mean formation energy) in 6 of them, by at most 0.8 eV. The larger ones among them had had about 50 to 65 starts on PET-MAD, where later ones have 112."], "formation_energy_eV": {"reaction": "5 CH4(g) → (Cp)* + 7.5 H2(g)", "rev-vdW-DF2": 4.78, "r²SCAN+rVV10": 5.26, "optB88-vdW": 4.82, "RPBE": 6.2, "range": "1.42 eV, 27% of their mean size (0.48 eV without RPBE)", "signs": "agree"}, "in_rev-vdW-DF2": {"bonded": "C to 1 Si (×2); C to 1 Pt", "bonds_to_the_slab_Å": {"C3–Si(s)": [1.94], "C5–Pt(s)": [2.28], "C7–Si(s)": [1.94]}, "own_bonds_Å": {"C1–C3": 1.49, "C3–C5": 1.54, "C5–C7": 1.54, "C1–C9": 1.35, "C7–C9": 1.49}, "bader_charge_e": -1.09, "bader_charges_e": {"C1": -0.04, "C3": -0.56, "C5": -0.12, "C7": -0.56, "C9": -0.03}, "work_function_eV": {"clean": 5.07, "with_it": 4.67}, "d_band_centre_of_the_bonded_atoms_when_clean_eV": -3.52, "largest_move_of_a_slab_atom_Å": 0.08, "poses_and_their_eV_above_it_on_the_structures_mesh": [["C to 1 Si (×2); C to 1 Pt", 0.0], ["C to 1 Si", 0.11], ["C to 1 Si", 0.19], ["C to 1 Si (×2)", 0.23]], "structure_Å": "C1 0.00 0.00 2.48; H2 0.90 0.43 2.92; C3 -0.97 0.81 1.69; H4 -1.32 1.75 2.14; C5 -2.09 -0.18 1.33; H6 -3.11 0.08 1.65; C7 -1.59 -1.57 1.76; H8 -2.34 -2.20 2.27; C9 -0.33 -1.31 2.51; H10 0.26 -2.10 2.97; Si(s) -0.23 1.14 -0.07; Pt(s) -2.24 -0.10 -0.94; Si(s) -1.38 -2.22 -0.06"}, "run_times": ["a search for a fragment's poses with the learned potential PET-MAD (106 atoms): 283 s on 16 vCPUs (AMD EPYC).", "relaxations with a learned potential, and not DFT (106 atoms): 28 s on one shared H100.", "rev-vdW-DF2 relaxation of a slab, 6 runs (96 to 106 atoms): 43 to 404 s each on 16 vCPUs (AMD EPYC).", "rev-vdW-DF2 single point on a slab, with a search for lower electronic states, 3 runs (96 to 106 atoms): 25 to 295 s each on 16 vCPUs (AMD EPYC).", "r²SCAN+rVV10 single point on a slab, with a search for lower electronic states, 2 runs (96 to 106 atoms): 137 to 194 s each on 16 vCPUs (AMD EPYC).", "optB88-vdW single point on a slab, with a search for lower electronic states, 2 runs (96 to 106 atoms): 36 to 42 s each on 16 vCPUs (AMD EPYC).", "RPBE single point on a slab, with a search for lower electronic states, 2 runs (96 to 106 atoms): 25 to 46 s each on 16 vCPUs (AMD EPYC).", "rev-vdW-DF2 force constants of an adsorbate by finite differences in the DFT code, 2 runs (106 atoms): 544 to 557 s each on 16 vCPUs (AMD EPYC)."]}